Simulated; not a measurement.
{"formula": "SrHfWO6", "space_group": "P-31c", "property": "orbital make-up of the electronic states", "method": {"name": "r²SCAN, with Löwdin's projections of the states", "program": "our DFT code", "known_error": "In our tests on 61 crystals, our DFT code and VASP agreed within 0.05 eV on a centre and 1 point on a share nine times in ten, but another choice of orbitals often changes a share by 10 to 60% of itself, and typically moves a centre by 0.1 eV, or by 0.3 for an early metal's d and 0.7 for a metal's p."}, "notes": ["Our DFT code projects the states on free atoms' orbitals, made orthogonal by Löwdin's method, and our own script averages over energy, so counts and shares are approximate.", "A shell's centre is the mean energy of the middle 80% of its filled states, over all its element's atoms, and its marks are the means around their 10% and 90% points. Its count includes its share of the bonds, so a formally empty shell has one too.", "What a shell has below the lowest energy that is counted, as in the 2s bands of N, O and F, is left out, so its count can be short.", "Energies are from the valence-band top, and states are counted down to −12 eV. A shell may have gaps between its marks, so its centre is a mean and needn't be a level. Weight in a distant band can pull a mark far out, and the centre too.", "The shares of the highest filled and the lowest empty state are means over any states that are degenerate with them. Those within 0.3 eV can differ, since a flatter band nearby can outweigh that state.", "The rest of the states lies in shells that aren't named, such as most elements' outer s, or in no orbital, as between the atoms. Most metals' empty p shells aren't projected on, so their neighbours' counts and shares take in part of that weight.", "The empty d shell of Sr is projected on for the shares, and not for the counts.", "The d shell of Sr is wide enough to take in part of the neighbours' states, so its weight in the filled states can be too high.", "These states are calculated without spin–orbit coupling, which would split Hf 5d and W 5d.", "The remaining notes are on the crystal's structure and ground state.", "In a wide-gap oxide of Ti, V, Nb, Ta, Mo or W, the gap in r²SCAN is typically 0 to 15% below the measured edge of absorption, by our tests."], "structure": {"cell": {"a": 5.354, "c": 10.536}, "sites": [["Sr", "2b", 0, 0, 0], ["Hf", "2c", "1/3", "2/3", 0.25], ["W", "2d", "2/3", "1/3", 0.25], ["O", "12i", 0.021, 0.3894, 0.6467]], "relaxed_in": "r²SCAN", "starting_structure": "a calculated one from the Alexandria database"}, "values": {"filled_shells": {"Hf 5d": {"electrons_per_atom": 1.7, "centre_eV": -2.92, "lower_mark_eV": -4.4, "upper_mark_eV": -1.0}, "W 5d": {"electrons_per_atom": 3.0, "centre_eV": -4.02, "lower_mark_eV": -4.4, "upper_mark_eV": -2.7}, "O 2p": {"electrons_per_atom": 4.9, "centre_eV": -1.88, "lower_mark_eV": -4.2, "upper_mark_eV": -0.3}}, "shares_within_0.3_eV_of_the_valence_band_top_percent": {"O 2p": 96, "Sr 4d": 1, "Hf 5d": 1, "the rest": 2}, "shares_within_0.3_eV_of_the_conduction_band_bottom_percent": {"W 5d": 63, "O 2p": 24, "Hf 5d": 5, "Sr 4d": 3, "the rest": 5}, "shares_of_the_highest_filled_state_percent": {"O 2p": 98, "the rest": 2}, "shares_of_the_lowest_empty_state_percent": {"W 5d": 69, "O 2p": 16, "Sr 4d": 6, "Hf 5d": 4, "the rest": 4}}, "ground_state": {"method": "r²SCAN", "program": "our DFT code", "energy_above_hull_meV_per_atom": 101, "magnetic_order": "none"}, "run_times": {"this_property": ["Our DFT code, r²SCAN single point with density of states, 2 runs (18 atoms, 108 k-points, 864-point k-mesh for the density of states): 21 to 29 s each on 16 vCPUs (AMD EPYC).", "Of these, the runs added for the analysis of the shells (methods run: r²SCAN) used 5.6 vCPU-minutes.", "Of these, the runs added for the analysis of the band edges (methods run: r²SCAN) used 7.7 vCPU-minutes.", "A calculation may also rest on runs that weren't added for it."]}}